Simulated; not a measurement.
{"formula": "HoPO4", "space_group": "I4_1/amd", "property": "relaxed structure and ground state", "method": {"name": "vdW-DF3-opt2", "program": "VASP 6.6.1", "in_general": "The crystal is relaxed with density functional theory in VASP, a plane-wave PAW code, using vdW-DF3-opt2, a nonlocal van der Waals functional, with spin. DFT starts from a learned potential's guess (PET-MAD or PET-OMat) where that lies near the starting structure, and from the starting structure too where the guess goes far. A few collinear magnetic orders are tried wherever a moment survives, and the relaxation keeps the starting symmetry unless such an order lowers it. All this is at 0 K, for perfectly ordered crystals, without zero-point energy, spin–orbit coupling or a Hubbard U. VASP gives the energies, forces and stresses, and our own optimiser moves the atoms and the cell, with the stress corrected for the finite cutoff.", "caveats": ["Holding 4f in the core can leave false steps in formation energy against La and Lu, which keep it in the valence. We haven't measured them in vdW-DF3-opt2. A frozen 4f shell overstates the lanthanides' contraction. In our r²SCAN tests against measured cells, insulators' volumes were typically 2% too large with Pr or Nd and 1 to 2% too small with Dy to Tm, against 0.5% too large with Y, La or Lu.", "Our PAW files hold the 4f electrons of Ho in the core, as those of a trivalent ion, so its 4f moments and levels are left out unless a method treats that shell by name."]}, "notes": ["Ho is calculated as trivalent, with its 4f electrons held in the core, so their moment and levels are left out.", "Holding 4f in the core can leave false steps in formation energy against La and Lu, which keep it in the valence. We haven't measured them in vdW-DF3-opt2. A frozen 4f shell overstates the lanthanides' contraction. In our r²SCAN tests against measured cells, insulators' volumes were typically 2% too large with Pr or Nd and 1 to 2% too small with Dy to Tm, against 0.5% too large with Y, La or Lu."], "structure": {"origin_choice": 2, "cell": {"a": 6.866, "c": 6.018}, "sites": [["Ho", "4a", 0, 0.75, 0.125], ["P", "4b", 0, 0.25, 0.375], ["O", "16h", 0, 0.0738, 0.2138]], "relaxed_in": "vdW-DF3-opt2", "starting_structure": "a measured one from the Crystallography Open Database", "before_relaxation": {"space_group": "I4_1/amd", "origin_choice": 2, "cell": {"a": 6.877, "c": 6.018}, "sites": [["Ho", "4a", 0, 0.75, 0.125], ["P", "4b", 0, 0.25, 0.375], ["O", "16h", 0, 0.0757, 0.2165]]}}, "values": {"volume_Å3_per_atom": 11.82, "density_g_per_cm3": 6.09, "formation_energy_eV_per_atom": -3.221, "band_gap_eV": 6.0, "least_direct_gap_eV": 6.0, "magnetic_order_without_4f_moments": "none"}, "measured": ["Measured at an unlisted temperature: a = 6.877 Å and c = 6.018 Å (Ni et al., American Mineralogist 80, 21, 1995; COD 9001657). The relaxed volume is 0.3% smaller. In the measured cell, the relaxed fractional coordinates put every atom within 0.03 Å of its measured place."], "notes_on_the_results": {"notes": ["Relaxed HoPO₄: space group I4_1/amd, 12 atoms in the primitive cell, 11.82 Å³ per atom, 6.09 g/cm³", "Neighbours: Ho has 8 O (4 at 2.29 and 4 at 2.37 Å) [distorted HoO₈ triangular dodecahedron]. P has 4 O at 1.55 Å. O has 1 P at 1.55 Å and 2 Ho at 2.29 and 2.37 Å. The shortest Ho–Ho distance is 3.75 Å.", "Formation energy: −3.221 eV per atom, from hcp Ho (space group P6_3/mmc), black P (space group Cmce; measured enthalpies start from red P or else from white P, which lies higher) and O₂ molecules.", "Magnetism: no moments survive from a start with parallel spins. Ho's 4f moment is left out, since its 4f electrons are held in the core.", "Band gap (vdW-DF3-opt2): 6.00 eV, direct, at Γ."]}, "run_times": {"this_calculation": ["VASP, vdW-DF3-opt2 single point, 2 runs (12 atoms): 48 s (32 k-points, spin-polarised, light settings) and 84 s (144 k-points) on 16 vCPUs (AMD EPYC).", "The learned potential PET-OMat, finite-difference Hessian to precondition DFT's relaxation (12 atoms): 11 s on 4 vCPUs (AMD EPYC).", "VASP, vdW-DF3-opt2 relaxation (12 atoms, 32 k-points, 3 steps): 1.8 min on 16 vCPUs (AMD EPYC).", "VASP, vdW-DF3-opt2 single point with band energies (12 atoms, 4×4×4 k-mesh, bands at 53 k-points): 73 s on 16 vCPUs (Intel Xeon).", "Together these used 84 vCPU-minutes."]}}